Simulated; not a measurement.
{"formula": "Zn4TeSe2S", "space_group": "I-42m", "property": "electronic permittivity and Born charges", "method": {"name": "HSE06 perturbation theory, with the ions held, on the structure from r²SCAN", "program": "dft", "known_error": "In our tests of HSE06 on 19 crystals without moments, the electronic permittivity was typically 2% from the measured one, and at worst 35% too low."}, "notes": ["Those differ slightly, which adds to the error of any difference between the runs, and can by itself fail a check.", "The indices and the reflectance, at normal incidence, hold well below the gap and above the vibrations, and the polarisability is by Clausius and Mossotti's relation. A single permittivity is a mean over directions, and the single index and the reflectance follow from the mean electronic permittivity. The principal indices are listed lowest first, and the birefringence is their spread.", "Tensors have x along a and y in the plane of a and b, and a Born tensor is that of the atom at its site's listed position, with a row for each direction of the field.", "The structure's stability wasn't tested in HSE06.", "The values leave out spin–orbit coupling.", "The remaining notes are on the crystal's structure and ground state.", "The gap in r²SCAN is typically 20 to 30% too narrow, by our tests.", "With spin–orbit coupling a gap in r²SCAN is usually too narrow, so it needn't be nearer the real one than the gap without."], "structure": {"cell": {"a": 5.711, "c": 11.396}, "sites": [["Zn", "8i", 0.2302, 0.2302, 0.3737], ["Te", "2a", 0, 0, 0], ["Se", "4d", 0, 0.5, 0.25], ["S", "2b", 0, 0, 0.5]], "relaxed_in": "r²SCAN", "starting_structure": "a calculated one from the Alexandria database"}, "values": {"electronic_permittivity": 6.2, "refractive_index": 2.49, "principal_refractive_indices": [2.487, 2.487, 2.498], "birefringence": 0.01, "reflectance_below_the_gap": 0.182, "electronic_polarisability_Å3_per_formula_unit": 28.1, "electronic_permittivity_tensor": [[6.19, 0, 0], [0, 6.19, 0], [0, 0, 6.24]], "born_charges_e": [{"site": "Zn", "mean": 2.07, "tensor": [[2.07, -0.03, -0.01], [-0.03, 2.07, -0.01], [0.03, 0.03, 2.05]]}, {"site": "Te", "mean": -1.67, "tensor": [[-1.7, 0, 0], [0, -1.7, 0], [0, 0, -1.61]]}, {"site": "Se", "mean": -2.09, "tensor": [[-2.12, 0.09, 0], [-0.09, -2.12, 0], [0, 0, -2.05]]}, {"site": "S", "mean": -2.4, "tensor": [[-2.36, 0, 0], [0, -2.36, 0], [0, 0, -2.5]]}]}, "ground_state": {"method": "r²SCAN", "program": "dft", "energy_above_hull_meV_per_atom": 22, "magnetic_order": "none"}, "run_times": {"this_property": ["HSE06 single point (8 atoms, 3×3×3 k-mesh): 13 s on 16 vCPUs (AMD EPYC).", "HSE06 DFPT permittivity and Born charges with their ground state (8 atoms, 3×3×3 k-mesh): 4.6 min on 16 vCPUs (AMD EPYC).", "HSE06 DFPT permittivity and Born charges with their ground state (8 atoms, 5×5×5 k-mesh, 6×6×6 k-mesh for the field's response in a reduced basis, 3×3×3 k-mesh for the exact exchange in that response): 14 min on 32 vCPUs (AMD EPYC).", "r²SCAN DFPT permittivity and Born charges with their ground state (8 atoms, 3×3×3 k-mesh): 44 s on 4 vCPUs (AMD EPYC).", "r²SCAN DFPT permittivity and Born charges with their ground state (8 atoms, 75 k-points, 7×7×7 k-mesh for the density and further k-points of its own for the field's response): 89 s on 4 vCPUs (AMD EPYC).", "Together these used 8.7 vCPU-hours."]}}